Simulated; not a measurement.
{"subject": "Segregation of Sn to the coincidence interface of Mo(110) with N-terminated wurtzite AlN(000-1)", "series": ["Guests at the coincidence interface of Mo(110) with N-terminated wurtzite AlN(000-1), in which the guest changes", "Sn at the interfaces of Mo (bcc), in which the other material or the faces that meet changes"], "method": "Plane-wave PAW r²SCAN, at a cutoff of 510 eV, with no spin–orbit coupling, zero-point energy or entropy. The periodic cell has 152 sites and one guest for every 0.84 nm² of the interface, 8.2 Å from its images. Its size is fixed, and its second interface, whose atoms are held, is 13.3 Å away across the Mo. The learned potential PET-MAD proposed forms at the interface from 27 starts. r²SCAN relaxed 7 of those forms, mostly the likeliest to be lowest. The perfect crystal, in a cell of 128 sites, was searched likewise. The starts had the guest both on sites and in holes, and an atom that it replaces goes to the perfect crystal. A guest beside a vacancy wasn't tried, and a large one may lie lower there. Nor was it tried on the sites of the AlN or inside that, where it may lie lower. Relaxations ran to 0.015 eV/Å, looser than the program's default, on 5 k-points with a Gaussian smearing of 0.25 eV. Each energy is a single point on 30 k-points, at a smearing of 0.15 eV, with a search for lower electronic states, extrapolated to no smearing. In those the program solves a few k-points and interpolates to the rest, which isn't its default, and the search's trials take a coarser mesh. The other cells' meshes are about as dense. The other methods are such single points on r²SCAN's lowest structures, scaled to their own volume of Mo: PBEsol (480 eV, lengths × 0.9932) and RPBE (480 eV, lengths × 1.008). Neighbours are an element's atoms up to 1.25 times as far as its nearest. A segregation energy is a form's energy less that of the guest's lowest form in the perfect crystal, so a negative one means that the interface binds it. Whether the guest would dissolve or precipitate isn't tested.", "known_errors": "In our tests on 6 cases at interfaces, twice the area moved the lowest segregation energy by 0.04 eV on average (8% of the mean size, and at most 0.11 eV), and the change in the work of separation by 0.07 eV on average (8% of the mean size, and at most 0.18 eV). Harder searches on other potentials found a form over 0.05 eV lower, in the bulk or at the interface, in none of 20 random cases, and on the faces in 4 of 20. None of those tests had a compound wire or SiO2. ", "lab_check": "Too few measurements could be compared to pass or fail our segregation energies at interfaces. Against the only one, a loosely measured enthalpy at Al's interface with Al₂O₃, r²SCAN bound the guest too weakly, by 57% of the measured size.", "clean_interface": {"method": "r²SCAN", "surface_cells_of_wire_and_partner": [6, 5], "angle_between_their_shortest_lattice_vectors_deg": 19.5, "wire_strain_percent": 0, "partner_principal_strains_percent": [1.4, -0.6], "wire_thickness_A": 13.3, "partner_thickness_A": 10.4, "wire_atoms_in_a_full_layer": 12, "wire_atoms_added_at_the_interface": 0, "wires_outer_layers": [{"atoms": 12, "spacing_from_the_partners_first_layer_A": 2.01}], "pairs_across_the_interface": {"Mo-Al": {"shortest_A": 2.73, "within_3.3_A": {"pairs_per_nm2": 21.4, "mean_A": 2.97}}, "Mo-N": {"shortest_A": 2.14, "within_2.7_A": {"pairs_per_nm2": 21.4, "mean_A": 2.39}}}, "work_of_separation_J_m2": 4.03, "work_of_parting_one_layer_within_the_wire_J_m2": 5.54, "found_by": "learned potentials' searches over translations and the number of the wire's atoms, with the lowest forms relaxed in r²SCAN. The orientation and termination were chosen, and the interface was kept sharp."}, "in_the_perfect_crystal": [{"form": "in place of Mo", "r²SCAN": {"site_without_the_guest": {"neighbours": "14 Mo at a mean 2.91 Å", "Voronoi_volume_A3": 15.6}, "guest_to_neighbours_A": {"Mo": [2.8, 2.8, 2.8, 2.8, 2.8, 2.8, 2.8, 2.8, 3.14, 3.14, 3.14, 3.14, 3.14, 3.14]}, "guest_Voronoi_volume_A3": 16.5, "largest_move_of_the_host_A": 0.07, "guest_Bader_charge_e": -0.22}}], "at_the_interface": [{"form": "in place of Mo, 1.0 Å from the plane", "such_places_per_nm2": 2.37, "r²SCAN": {"site_without_the_guest": {"neighbours": "1 N at a mean 2.19 Å, 9 Mo at a mean 2.84 Å and 3 Al at a mean 3.22 Å", "Voronoi_volume_A3": 15.1}, "guest_to_neighbours_A": {"N": [2.29], "Mo": [2.77, 2.78, 2.79, 2.79, 2.85, 2.89, 3.09, 3.13, 3.27, 3.43], "Al": [2.95, 3.14, 3.47]}, "guest_Voronoi_volume_A3": 16.4, "largest_move_of_the_host_A": 0.2, "guest_Bader_charge_e": 0.09, "segregation_energy_eV": -0.24}}, {"form": "in place of Mo, 1.0 Å from the plane", "such_places_per_nm2": 2.37, "r²SCAN": {"site_without_the_guest": {"neighbours": "1 N at a mean 2.14 Å and 10 Mo at a mean 2.88 Å", "Voronoi_volume_A3": 15.0}, "guest_to_neighbours_A": {"N": [2.22], "Mo": [2.8, 2.81, 2.81, 2.82, 2.82, 2.9, 2.98, 3.1, 3.23, 3.32], "Al": [3.04, 3.13, 3.25]}, "guest_Voronoi_volume_A3": 16.4, "largest_move_of_the_host_A": 0.2, "guest_Bader_charge_e": 0.17, "segregation_energy_eV": -0.18}}, {"form": "in place of Mo, 1.0 Å from the plane", "such_places_per_nm2": 2.37, "r²SCAN": {"site_without_the_guest": {"neighbours": "2 N at a mean 2.58 Å, 10 Mo at a mean 2.89 Å and 3 Al at a mean 3.22 Å", "Voronoi_volume_A3": 15.0}, "guest_to_neighbours_A": {"N": [2.45, 2.96], "Mo": [2.74, 2.76, 2.77, 2.77, 2.85, 2.86, 3.0, 3.07, 3.2, 3.22], "Al": [3.04, 3.21, 3.62]}, "guest_Voronoi_volume_A3": 16.2, "largest_move_of_the_host_A": 0.18, "guest_Bader_charge_e": 0.13, "segregation_energy_eV": -0.18}}, {"form": "in place of Mo, 1.0 Å from the plane", "such_places_per_nm2": 2.37, "r²SCAN": {"site_without_the_guest": {"neighbours": "2 N at a mean 2.47 Å, 9 Mo at a mean 2.85 Å and 1 Al at a mean 2.73 Å", "Voronoi_volume_A3": 14.8}, "guest_to_neighbours_A": {"N": [2.66, 2.84], "Mo": [2.7, 2.73, 2.74, 2.78, 2.8, 2.81, 2.96, 3.13, 3.14, 3.32], "Al": [2.83]}, "guest_Voronoi_volume_A3": 16.1, "largest_move_of_the_host_A": 0.26, "guest_Bader_charge_e": -0.01, "segregation_energy_eV": -0.17}}, {"form": "in place of Mo, 1.0 Å from the plane", "such_places_per_nm2": 2.37, "r²SCAN": {"site_without_the_guest": {"neighbours": "2 N at a mean 2.50 Å, 10 Mo at a mean 2.88 Å and 2 Al at a mean 3.09 Å", "Voronoi_volume_A3": 14.8}, "guest_to_neighbours_A": {"N": [2.66, 2.78], "Mo": [2.72, 2.74, 2.77, 2.77, 2.81, 2.83, 3.05, 3.08, 3.1, 3.12], "Al": [2.89, 3.51]}, "guest_Voronoi_volume_A3": 16.0, "largest_move_of_the_host_A": 0.17, "guest_Bader_charge_e": 0.04, "segregation_energy_eV": -0.05}}, {"form": "in place of Mo, 3.2 Å from the plane (the roomiest site)", "such_places_per_nm2": 2.37, "r²SCAN": {"site_without_the_guest": {"neighbours": "14 Mo at a mean 2.90 Å", "Voronoi_volume_A3": 15.6}, "guest_to_neighbours_A": {"Mo": [2.78, 2.79, 2.79, 2.79, 2.81, 2.82, 2.82, 2.86, 3.01, 3.03, 3.14, 3.15, 3.17, 3.17]}, "guest_Voronoi_volume_A3": 16.4, "largest_move_of_the_host_A": 0.14, "guest_Bader_charge_e": -0.22, "segregation_energy_eV": 0.07}}, {"form": "in place of Mo, 1.0 Å from the plane (the tightest site)", "such_places_per_nm2": 2.37, "r²SCAN": {"site_without_the_guest": {"neighbours": "2 N at a mean 2.46 Å, 10 Mo at a mean 2.87 Å and 1 Al at a mean 2.76 Å", "Voronoi_volume_A3": 14.7}, "guest_to_neighbours_A": {"Mo": [2.69, 2.71, 2.76, 2.81, 2.86, 2.87, 3.03, 3.04, 3.06, 3.07], "N": [2.7, 2.81], "Al": [2.88]}, "guest_Voronoi_volume_A3": 16.2, "largest_move_of_the_host_A": 0.2, "guest_Bader_charge_e": 0.01, "segregation_energy_eV": 0.11}}], "lowest_form": {"segregation_energy_eV": {"r²SCAN": -0.24, "PBEsol": -0.18, "RPBE": -0.27}, "agreement": "The methods agree on the sign. In r²SCAN, PBEsol and RPBE the interface binds the guest. They span 0.09 eV, or 33% of the largest."}, "cohesion": {"method": "The cell is parted between its two materials by 13 Å of vacuum, with a dipole correction, and relaxed. The change in the work of separation is the guest's energy on the faces less that in its lowest form at the interface (Rice and Wang's measure), so a positive one strengthens it and a negative one embrittles it. This is ideal brittle parting, with no plasticity, and it matters only as far as the guest gathers there. r²SCAN relaxed 5 of the potential's forms on the faces. The two materials stay joined at the cell's second interface.", "lab_check": "This sort missed its lab check, of the sign of a guest's effect on adhesion. With the guest in the lowest form that counted on either face, r²SCAN (in some cases r²SCAN+rVV10) had the right sign in 12 of 13 cases where it lowers a measured adhesion, and in 6 of 11 where it raises one (3 of 11 before we found values on oxides' faces unsound, and stopped counting them). With the guest kept on the wire's face those were 9 of 13 and 9 of 11. Most of the measurements are loose, and a bare face can be far more reactive than a real one.", "doubts": ["Some of these results are doubtful; see the notes after them."], "with_the_guest_on_the_face_of_the_wire": {"form": "in place of Mo, 0.5 Å beyond the outermost plane of the face of Mo", "r²SCAN": {"site_without_the_guest": {"neighbours": "10 Mo at a mean 2.87 Å"}, "guest_off_that_site_A": 0.54, "guest_to_neighbours_A": {"Mo": [2.85, 2.85, 2.87, 2.87, 3.11, 3.11, 3.15, 3.15, 3.44, 3.45]}, "largest_move_of_the_host_A": 0.09, "guest_Bader_charge_e": -0.28, "change_in_work_function_eV": -0.01, "segregation_energy_eV": -2.4}, "change_in_work_of_separation_eV_per_guest": {"r²SCAN": -2.16, "PBEsol": -2.17, "RPBE": -2.05}}, "with_the_guest_on_the_face_of_the_other_material": {"form": "added, 1.7 Å beyond the outermost plane of the face of AlN", "r²SCAN": {"guest_to_neighbours_A": {"N": [2.3, 2.31, 2.33], "Al": [2.86, 2.88, 2.89]}, "largest_move_of_the_host_A": 0.27, "guest_Bader_charge_e": 1.14, "change_in_work_function_eV": -0.4}}, "notes_on_the_results": {"doubts": ["In r²SCAN, PBEsol and RPBE, on the faces, the cell without the guest is magnetic, and the guest can change its moments."]}}, "structure": {"about": "The lowest form at the interface, relaxed in r²SCAN, in Å, from the guest outwards. The interface is normal to z.", "cell": [[-2.729, 7.718, 0.0], [-10.914, 0.0, 0.0], [-1.044, -0.661, 23.784]], "atoms": "Sn 0.00 0.00 0.00; N 0.38 0.38 2.22; Mo 2.76 -0.13 -0.12; Mo 0.80 1.29 -2.33; Mo 0.70 -2.69 -0.11; Mo -1.19 2.53 -0.13; Mo -2.84 -0.14 -0.14; Mo -1.06 -1.35 -2.33; Al -1.44 0.39 2.55; Mo 1.71 2.57 -0.12; Mo 1.67 -1.31 -2.29; Al 1.34 -1.17 2.59; N -2.33 -1.17 1.89; Mo -1.95 1.23 -2.31; N 0.44 -2.68 2.03; Mo -2.15 -2.67 -0.10; Al 1.33 1.93 2.56; N -2.34 1.95 1.85; N 3.12 -1.19 1.91; N 0.46 3.47 1.79; Al -1.35 -2.70 2.54; N 3.11 1.95 1.83; Mo 3.34 -2.64 -0.08; Mo 3.52 1.24 -2.31; Mo -0.17 3.82 -2.33; Al -1.39 3.49 2.50; Mo -3.74 2.57 -0.13; Mo -0.15 -0.04 -4.54; Mo -3.79 -1.31 -2.31; N -1.44 0.39 4.44; Al 4.03 0.37 2.50; N 1.35 -1.17 4.48; Al -4.12 -1.16 2.54; Mo 4.32 2.50 -0.13; Al 0.40 0.39 4.98; N 1.35 1.96 4.44; Mo 2.55 3.82 -2.26; Mo 4.41 -1.34 -2.32; Al -4.15 1.91 2.52; Mo 2.59 -0.05 -4.53; Mo 0.76 -2.61 -4.54; Mo -1.07 2.54 -4.53; Mo -2.92 3.81 -2.28; Mo -4.69 1.26 -2.28; Mo -2.89 -0.04 -4.53; N -1.40 -2.71 4.42; Mo 1.67 2.53 -4.52; Mo 5.45 -0.01 -0.10; N -5.08 0.36 2.01; Al 4.10 -2.70 2.56; Mo -1.96 -2.60 -4.51; Al -2.32 -1.16 5.03; Al 0.42 -2.72 5.02; N -1.37 3.45 4.40; Al -2.32 1.94 5.02; Al 4.07 3.48 2.50; N 4.04 0.39 4.40; Al 3.15 -1.15 5.04; Al 0.41 3.48 5.04; N -4.12 -1.16 4.44; Al 3.15 1.93 5.02; Mo 3.49 -2.61 -4.50; N -4.12 1.94 4.40; N -5.01 3.47 1.77; Mo -3.78 2.54 -4.52; N 4.06 -2.70 4.43; Mo 6.11 -2.61 -0.09; N 5.89 -2.70 2.03; Mo 4.40 2.54 -4.51; Mo 0.76 1.25 -6.75; N 0.41 0.39 6.88; Mo -1.05 -1.32 -6.75; Mo 5.31 -0.04 -4.53; Mo 1.68 -1.33 -6.74; Al -5.05 0.39 4.99; Mo -1.97 1.26 -6.76; Mo -5.64 3.82 -2.31; N -2.32 -1.16 6.91; N 0.40 -2.72 6.91; N -2.32 1.94 6.90; Al -1.39 0.39 7.50; Al 1.32 -1.16 7.47; N 3.15 -1.15 6.92; Mo 3.49 1.26 -6.75; N 0.40 3.48 6.93; Mo -0.14 3.82 -6.76; N 3.14 1.93 6.91; Mo -3.78 -1.32 -6.74; Al 1.34 1.93 7.50; Al -5.04 3.47 5.03; Al -1.41 -2.70 7.51; Mo 6.21 -2.62 -4.55; Mo 4.40 -1.32 -6.75; Mo 2.58 3.83 -6.75; Al 5.88 -2.71 5.00; Mo -2.88 3.83 -6.75; Mo -4.70 1.25 -6.75; Al -1.40 3.46 7.53; Al 4.07 0.39 7.50; N -5.05 0.39 6.89; Al -4.14 -1.17 7.48; Al -4.12 1.93 7.50; N -6.83 3.46 4.39; Al 4.05 -2.70 7.51; Mo -0.15 -0.04 -8.96; N -5.06 3.47 6.91; Mo 2.60 -0.02 -8.95; Mo -1.05 2.55 -8.97; Mo 0.78 -2.62 -8.98; Mo -2.86 -0.03 -8.95; N 5.86 -2.72 6.90; Mo 1.66 2.54 -9.00; N -1.38 0.39 9.39; N 1.32 -1.18 9.36; Mo -1.96 -2.62 -8.98; Mo -5.60 3.82 -6.76; N 1.35 1.93 9.38; N -1.41 -2.69 9.41; Mo 3.49 -2.62 -8.98; Al 0.46 0.37 10.02; Mo -3.79 2.54 -9.00; N -1.40 3.45 9.44; N 4.08 0.39 9.39; N -4.13 -1.18 9.36; Mo 4.41 2.55 -8.98; Al -2.34 -1.12 10.02; Al 0.39 -2.72 10.03; Mo 5.31 -0.04 -8.96; N -4.10 1.93 9.38; Al -2.31 1.91 10.07; Al 3.11 -1.12 10.02; N 4.04 -2.69 9.41; Al 0.42 3.47 10.04; Al 3.15 1.91 10.07; Al -6.86 3.46 7.53; Al -5.00 0.37 10.02; Mo 0.72 1.26 -11.12; Mo 6.24 -2.62 -8.99; Mo -1.01 -1.34 -11.14; Mo 1.73 -1.26 -11.12; Mo -1.99 1.20 -11.16; Mo 3.47 1.20 -11.16; Al -5.04 3.47 10.04; Mo -3.73 -1.26 -11.12; Mo -0.14 3.87 -11.25; Al 5.85 -2.72 10.03; Mo 2.58 3.79 -11.14; Mo 4.45 -1.34 -11.14; Mo -2.87 3.79 -11.14; Mo -4.73 1.26 -11.12; N -6.85 3.45 9.44; Mo -5.60 3.87 -11.25"}, "run_times": ["relaxations with the learned potential PET-MAD, which propose the guest's sites, 3 runs (128 to 152 atoms): 94 to 123 s each on 16 vCPUs (AMD EPYC, Intel Xeon).", "r²SCAN relaxation, 13 runs (128 to 152 atoms): 151 to 1,026 s each on 8 vCPUs (AMD EPYC, AMD EPYC 9755, Intel Xeon, Intel Xeon 6975P-C).", "r²SCAN single point, with a search for lower electronic states, in the DFT code, 3 runs (128 to 152 atoms): 35 to 108 s each on one H200.", "r²SCAN single point, with a search for lower electronic states, in the DFT code, 8 runs (128 to 152 atoms): 487 to 1,173 s each on 16 vCPUs (AMD EPYC, AMD EPYC 9755, Intel Xeon).", "PBEsol stresses of the perfect crystal, for its lattice, in the DFT code (1 atoms): 5 s on 16 vCPUs (AMD EPYC).", "PBEsol single point, with a search for lower electronic states, in the DFT code, 3 runs (128 to 153 atoms): 28 to 82 s each on one H100.", "PBEsol single point, with a search for lower electronic states, in the DFT code, 2 runs (128 to 152 atoms): 269 to 498 s each on 16 vCPUs (AMD EPYC, Intel Xeon 6975P-C).", "RPBE stresses of the perfect crystal, for its lattice, in the DFT code (1 atoms): 4 s on 16 vCPUs (AMD EPYC).", "RPBE single point, with a search for lower electronic states, in the DFT code, 3 runs (128 to 153 atoms): 21 to 72 s each on one H100.", "RPBE single point, with a search for lower electronic states, in the DFT code, 2 runs (128 to 152 atoms): 164 to 543 s each on 16 vCPUs (AMD EPYC, AMD EPYC 9755).", "PBEsol single point, with a search for lower electronic states, in the DFT code, 2 runs (152 atoms): 22 to 72 s each on one H200.", "RPBE single point, with a search for lower electronic states, in the DFT code, 2 runs (152 atoms): 24 to 85 s each on one H200.", "r²SCAN relaxation (152 atoms): 31 s on one H200.", "r²SCAN relaxation, 5 runs (152 to 153 atoms): 929 to 5,117 s each on 16 vCPUs (AMD EPYC, Intel Xeon, Intel Xeon 6975P-C).", "r²SCAN relaxation (152 atoms): 52 s on one H100.", "r²SCAN single point, with a search for lower electronic states, in the DFT code, 2 runs (152 to 153 atoms): 99 to 152 s each on one H100."]}